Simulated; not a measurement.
{"kind": "the pinning of a ferroelectric domain wall by a point defect", "material": "HfO₂", "phase": "the polar orthorhombic phase (Pca2₁), with its long axis a, its polar and spacer layers of oxygen stacked along b, and its polar axis c. Its non-polar parent is taken as the cubic fluorite", "condition": "on its own relaxed lattice", "wall": "180° wall on (100), with the tetragonal pattern reversed and the polar layers in register", "domains": "B is A under the operation (a,b,−c) about a cation's site of the cubic fluorite. The tetragonal pattern is the oxygen columns' alternating shift along a.", "route": "As the wall moves, the threefold oxygens pass through the cations' plane, into the next tetrahedron along c.", "defect": "Al in place of Hf paired with a vacancy of O, with a charge of +1", "site": "at (0, 0, 0) and (−0.25, −0.25, −0.25) of the non-polar parent's cell. The oxygen's site has 3 cation neighbours in A and 3 in B", "method": "Plane-wave PAW DFT at 0 K, with no applied field and no zero-point energy, in our DFT code, whose builds are named with the runs below. The main method is r²SCAN+rVV10, on whose forces the structures were relaxed. The periodic cell has 192 sites and two walls, and is 42 Å long. Its vectors are held at the clean cell's, midway through a step. The defect repeats every 7.1 Å along the wall, one to 51 Å², and every energy is for that area. A uniform background balances its charge, with no correction. Its images make a charged sheet, whose field can attract a wall that is more polarisable than a domain. One wall was put at 6 places, 2.6 Å apart. At each, the defect began on its own site, wherever the switching had carried that, and its diffusion wasn't searched. Deep in a domain the defect lies 11.1 Å or more from either wall. Each time DFT relaxed it, the learned potential PET-MAD then relaxed 11 shaken copies, and DFT tried the lowest other forms that it found, and those from the wall's other places, if any. PET-MAD also relaxed up to 28 starts each time with one nearby oxygen moved by about 1 Å. DFT tried up to three low forms from those, and any like forms from the other places, short of a hop, which lowered none of the structures. Switching carries one part of the defect along, and a wall that leaves it behind wasn't calculated. At its lowest place, the host's moves and any empty site count from a clean cell whose wall lies only about there, which can shift them by 0.1 Å or more. A climbing elastic band joins each place to the next. It began on the clean wall's path, and on another too where PET-MAD found a lower one from other orders of the moving rows. The values in r²SCAN, PBEsol, LDA and HSE06 are single points on the main method's structures, stretched to each one's own lattice, which tend to agree better than separate relaxations would. Our DFT code's energies are on a shifted 2×2×1 k-mesh, at a cutoff of 540 eV (510 in HSE06). Its search for lower electronic states was on for each of those points, which were closed shells, without spin.", "numerical_checks": "For 55 cases in AlN, GaN and ZnO, a cell of 1.5 or 2 times the area, with longer columns, changed 54 bindings by 0.012 eV on average (7% of their mean size, and 0.15 eV at most, though some under 0.04 eV rose by half or more), and one by 0.22 eV, or 46% (GaN's N vacancy with a charge of +3, which took another form in the wider cell). But the barrier through the defect, less the clean wall's, fell in 46 of the 47 that have one, on average by about 100% of its mean size, and in nine enough to change its sign. For three defects in PbTiO₃, at 2.25 times the area, those two changes were 27% and 87%. For six at HfO₂'s Pbca wall, at twice the area, they were 7% and 104%, and for a charged vacancy the second changed sign. At another of HfO₂'s (010) walls three bindings fell by 8 to 38%, most for a charged vacancy that had held the wall partway through a step. So barriers, and such bindings, hold only for the cell that is named. Other walls of fluorites, and the niobates, hadn't been compared so. In 16 cases VASP's bindings on the same structures differed by 4% on average. Three times as many shaken copies changed none of 15 defects in AlN, HfO₂ and PbTiO₃ by over 1 meV, but shakes can miss a lower form altogether. Only fluorites can have had such starts, and the method says if they did. ", "lab_check": "No measured wall energy, barrier or binding energy was found for HfO₂ or ZrO₂, so these values are unchecked. Of the first twelve 180° walls calculated in Hf₀.₅Zr₀.₅O₂, the main method's lowest is the one that is locally Pbca, which is the one that has been imaged (PMC8814215). That is a weak test, since earlier calculations agree. A preprint's line scans find more La at two of HfO₂'s walls than in the domains (arXiv:2603.15041), and our mark, set beforehand, was that La paired with a vacancy binds by over 0.05 eV at more than half of the walls. It does so at four of the six that were calculated, one of them by only 0.07 eV, and the other two give no binding, since the vacancy hops. That too is weak, as it tests only a sign, and our rule for telling a hop was settled after those runs.", "doubts": ["The defect's own distortion blurs where the wall lies, so the wall's places are only numbered, as the bands join them. A wall can slide as it relaxes, and several starts can end as one, so the numbered places needn't be those where it was put, nor evenly spaced.", "Some of these results are doubtful; see the notes after them."], "frame": "The wall lies in the xy plane, with the domain A above it and B below, and a step moves it upwards, so that B grows. From the non-polar parent, A's cations are shifted against its anions towards +x, and B's towards −x, and at a 90° wall both towards +z as well. A row is a line of atoms along x.", "energy_deep_in_B_less_that_deep_in_A_eV": {"r²SCAN+rVV10": -0.005, "r²SCAN": -0.003, "PBEsol": -0.005, "LDA": 0.016, "HSE06": 0.036}, "clean_wall's_barrier_eV": {"r²SCAN+rVV10": 0.097, "r²SCAN": 0.09, "PBEsol": 0.103, "LDA": 0.124, "HSE06": 0.097}, "as_the_wall_passes": {"states": ["defect deep in A", "wall at place 1, after a hop", "top of band 1", "wall at place 2", "top of band 2, after a hop", "wall at place 3, after a hop", "top of band 3", "wall at place 4", "top of band 4", "wall at place 5", "defect deep in B"], "energies_eV": {"r²SCAN+rVV10": [0.0, -0.607, 0.26, -0.833, -0.018, -1.002, 0.008, -0.091, 0.049, -0.012, -0.005], "r²SCAN": [0.0, -0.579, 0.297, -0.81, -0.079, -1.03, 0.017, -0.092, 0.039, -0.012, -0.003], "PBEsol": [0.0, -0.584, 0.228, -0.805, -0.047, -0.873, 0.039, -0.097, 0.047, -0.013, -0.005], "LDA": [0.0, -0.581, 0.237, -0.818, 0.032, -0.798, 0.079, -0.077, 0.088, 0.01, 0.016], "HSE06": [0.0, -0.505, 0.397, -0.765, -0.087, -0.991, 0.06, -0.057, 0.079, 0.028, 0.036]}}, "in_r²SCAN+rVV10": {"clean_wall_energy_mJ_per_m2": 268, "single_domain": {"lattice_Å": {"a": 5.231, "b": 5.018, "c": 5.043}, "change_of_polarisation_as_the_wall_passes_by_Berry_phases_µC_per_cm2": 136.1}, "deep_in_A": {"Al in place of Hf": {"distances_to_the_nearest_counter_ions_Å": [1.8, 1.84, 1.84, 1.87, 2.22, 2.58, 2.82, 3.64], "Bader_charge": 2.59}, "a vacancy of O": {"distances_of_the_nearest_counter_ions_from_the_empty_site_Å": [2.17, 2.31, 2.56, 3.01]}, "from_the_first_part_to_the_second_Å": [-1.53, 1.68, -1.97], "furthest_move_of_a_host_atom": "O, by 0.85 Å"}, "deep_in_B": {"Al in place of Hf": {"distances_to_the_nearest_counter_ions_Å": [1.8, 1.86, 1.89, 1.93, 2.05, 2.88, 3.27, 3.35], "Bader_charge": 2.58}, "a vacancy of O": {"distances_of_the_nearest_counter_ions_from_the_empty_site_Å": [2.21, 2.32, 2.37, 3.24]}, "from_the_first_part_to_the_second_Å": [-3.27, 1.44, -2.51], "furthest_move_of_a_host_atom": "O, by 0.97 Å"}, "at_the_lowest_of_the_wall's_places": {"note": "The defect has left its named site here."}}, "from_the_last_filled_level_to_the_first_empty_one_on_the_k-mesh_deep_in_A_deep_in_B_and_at_the_lowest_place_eV": {"about": "The charged sheet bends the bands across this cell, which can narrow these by 1 eV or more, and in a squat cell its images can widen them. So they're neither the crystal's gap nor a lone defect's level.", "r²SCAN+rVV10": [3.33, 3.62, 4.14], "HSE06": [4.38, 4.65, 5.18], "with_the_walls_and_no_defect": {"r²SCAN+rVV10": 4.75, "HSE06": 5.88}}, "structure_in_r²SCAN+rVV10": {"about": "The atoms within 3.9 Å of the first-named part of the defect at the lowest of the wall's places, in Å from it. It has hopped there, and a vacancy's centre is still its old site.", "atoms": ["Al 0.000 0.000 0.000", "O 0.728 0.778 1.530", "O -0.024 1.645 -0.945", "O 1.583 -1.148 0.054", "O -1.850 0.644 0.352", "O -0.839 -1.432 1.102", "O -0.738 -1.006 -1.597", "Hf -2.013 -2.358 -0.431", "Hf -2.325 -0.232 2.184", "Hf 2.529 -0.172 1.988", "Hf -2.040 2.462 -0.443", "O 0.037 -3.352 -1.012", "Hf 0.174 2.496 2.494", "O 3.381 0.907 0.475", "O 2.372 1.649 -2.143", "Hf 0.444 -2.423 -2.739", "Hf -2.068 -0.054 -3.051", "Hf -0.014 -2.686 2.558", "O -1.658 1.494 2.965", "O -0.244 0.950 -3.580", "Hf 0.461 2.616 -2.681", "O 1.348 -1.292 3.301", "O -1.028 3.541 1.081", "O 1.569 3.381 0.952", "O -3.418 -0.902 -1.552"]}, "notes_on_the_results": {"doubts": ["Deep in A the defect shifted 1 of the rows beside it by over a third of a reversal.", "In 3 of the 11 states, which are marked below, an atom has entered the vacancy's cage of counter-ions or gone over halfway to its site, or lies over 1.8 Å off the clean wall's path. Their energies include that hop, so no binding, barrier or difference between the domains is given that would rest on them.", "Band 3 has a well on its way. Between its images the highest climbs, upwards and downwards, are 1.01 and 0.19 eV in r²SCAN+rVV10, while the other values count only its top and its ends."]}, "run_times": ["r²SCAN+rVV10 relaxation of the unit cell in our DFT code, with starts or steps proposed by the learned potential PET-MAD, and its Berry phases (12 atoms): 73 s on 8 vCPUs (AMD EPYC).", "r²SCAN+rVV10 relaxations and elastic bands of a clean wall in our DFT code, with starts or steps proposed by the learned potential PET-MAD (96 atoms): 1,931 s on 8 vCPUs (AMD EPYC).", "r²SCAN+rVV10 single points in our DFT code, with a search for lower electronic states (96 atoms): 954 s on 8 vCPUs (AMD EPYC).", "r²SCAN+rVV10 relaxations and elastic bands of the clean wall in the defect's cell, in our DFT code, with starts or steps proposed by the learned potential PET-MAD (192 atoms): 2,864 s on 32 vCPUs (AMD EPYC).", "r²SCAN+rVV10 relaxations of the defect with the wall at one place, in our DFT code, with starts or steps proposed by the learned potential PET-MAD, 8 runs (191 atoms): 465 to 1,358 s each on 16 vCPUs (AMD EPYC, Intel Xeon).", "r²SCAN+rVV10 relaxations in our DFT code, where the defect's forms at the wall's places differed, from each other's, 2 runs (191 atoms): 3,854 to 5,900 s each on 16 vCPUs (Intel Xeon).", "a search by the learned potential PET-MAD for forms of the defect with one anion moved far, and r²SCAN+rVV10 relaxations in our DFT code of any low ones, 8 runs (191 atoms): 254 to 838 s each on 16 vCPUs (AMD EPYC, Intel Xeon).", "r²SCAN+rVV10 elastic bands of one step of the wall, in our DFT code, with starts or steps proposed by the learned potential PET-MAD, 4 runs (191 atoms): 1,656 to 6,159 s each on 16 vCPUs (Intel Xeon).", "r²SCAN+rVV10 single points in our DFT code, with a search for lower electronic states, 2 runs (191 to 192 atoms): 1,357 to 3,411 s each on 16 vCPUs (AMD EPYC, Intel Xeon).", "r²SCAN relaxation of the unit cell in our DFT code, with starts or steps proposed by the learned potential PET-MAD, and its Berry phases (12 atoms): 61 s on 8 vCPUs (AMD EPYC).", "r²SCAN single points in our DFT code, with a search for lower electronic states, 2 runs (191 to 192 atoms): 1,471 to 2,152 s each on 16 vCPUs (AMD EPYC, Intel Xeon).", "PBEsol relaxation of the unit cell in our DFT code, with starts or steps proposed by the learned potential PET-MAD, and its Berry phases (12 atoms): 63 s on 8 vCPUs (AMD EPYC).", "PBEsol single points in our DFT code, with a search for lower electronic states, 2 runs (191 to 192 atoms): 311 to 1,028 s each on 16 vCPUs (AMD EPYC, Intel Xeon).", "LDA relaxation of the unit cell in our DFT code, with starts or steps proposed by the learned potential PET-MAD, and its Berry phases (12 atoms): 55 s on 8 vCPUs (AMD EPYC).", "LDA single points in our DFT code, with a search for lower electronic states, 2 runs (191 to 192 atoms): 309 to 698 s each on 16 vCPUs (AMD EPYC, Intel Xeon).", "HSE06 relaxation of the unit cell in our DFT code, with starts or steps proposed by the learned potential PET-MAD (12 atoms): 63 s on 8 vCPUs (AMD EPYC).", "HSE06 single points in our DFT code, with a search for lower electronic states (192 atoms): 183 s on one H200.", "HSE06 single points in our DFT code, with a search for lower electronic states (191 atoms): 14,811 s on 32 vCPUs (Intel Xeon)."]}